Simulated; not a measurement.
{"formula": "Mg2Mo3O8", "space_group": "P6_3mc", "property": "point defect", "of": {"defect": "Mg vacancy", "site": ["Mg", "2b", "1/3", "2/3", 0]}, "method": {"name": "r²SCAN supercell at one k-point, searched from several starting structures in PBEsol, corrected for its size, and set against HSE06's band edges", "program": "VASP 6.6.1, with our DFT code for the band edges and the permittivity, and pydefect 0.10.1 for the correction", "known_error": "This sort of defect wasn't checked systematically, but donors' levels deeper than 0.1 eV were 0.4 eV from measured ones on average, and anion vacancies' 0.6 eV, and localised holes were up to 0.8 eV too deep; formation energies were 0.5 eV off for Schottky and Frenkel pairs, nearly all in halides, and a like calculation of neutral oxygen vacancies was 0.8 eV off."}, "notes": ["At a charge of 0 or above, the vacancy's holes can bond the anions around it in many ways. So further starting structures brought those anions together, or moved one towards the empty site. The most promising new structures, if any, were also relaxed in r²SCAN, and count where it finds them clearly lower. A still lower one isn't ruled out.", "O₂ is taken as no richer than at 1000 K and 1 bar, and all else is at 0 K.", "Each charge's spin was chosen at a k-point that splits degenerate levels, and in PBEsol unless another came close there, so a higher one may be the true one.", "The remaining notes are on the crystal's structure and ground state.", "A real form can lie above another if it is made at high pressure or temperature. DFT can also misrank two forms, as r²SCAN puts rutile above anatase, and hcp Co above bcc."], "caution": "Some of these results are doubtful; see the notes after them.", "values": {"host_band_gap_eV": 1.9, "stable_charges": null, "transition_levels": [{"charges": "0/-1", "above_valence_band_eV": null, "below_conduction_band_eV": null}, {"charges": "-1/-2", "above_valence_band_eV": 0.91, "below_conduction_band_eV": 1.0, "kind": "hole localised at the defect"}], "formation_energy_with_fermi_level_at_valence_band_top_eV": {"0": null, "-1": 3.6, "-2": 4.5}, "formation_energy_with_fermi_level_in_mid_gap_eV": 2.6, "growth_for_these_energies": {"favours_the_defect": "most", "chemical_potentials_from_elements_at_0_K_eV": {"Mg": -3.27}, "in_equilibrium_with": ["solid MgO from the Materials Project", "solid MoO₂ from the Materials Project", "solid MgMoO₄ from the Materials Project"]}, "opposite_growth": {"chemical_potentials_from_elements_at_0_K_eV": {"Mg": -3.03}, "in_equilibrium_with": ["solid MgO from the Materials Project", "solid MoO₂ from the Materials Project", "solid Mg₃Mo₃O₈ from our own calculations"], "adds_to_formation_energy_eV": 0.24}, "unpaired_electrons": {"-1": 1, "-2": 0}}, "structure": {"cell": {"a": 5.752, "c": 10.338}, "sites": [["Mg", "2b", "1/3", "2/3", 0], ["Mg", "2b", "1/3", "2/3", 0.3947], ["Mo", "6c", 0.1826, 0.8174, 0.6799], ["O", "2a", 0, 0, 0.0836], ["O", "2b", "1/3", "2/3", 0.8172], ["O", "6c", 0.1688, 0.8312, 0.2729], ["O", "6c", 0.4836, 0.5164, 0.5492]], "relaxed_in": "r²SCAN", "starting_structure": "a calculated one from the Materials Project"}, "ground_state": {"method": "r²SCAN", "program": "our DFT code", "energy_above_hull_meV_per_atom": 59, "magnetic_order": "none"}, "notes_on_the_results": {"notes": ["Charges from +4 to −2 were calculated, in a supercell of 78 atoms whose images lie 10.0 Å apart. There, at one mean-value k-point, away from Γ, VASP relaxed 45 defect structures with PBEsol, and then, with r²SCAN, the best at each charge that the defect held. A relaxation stops, often at its first step in the second functional, once it is predicted to gain under 4 meV more in the first or 8 meV in the second, and that gain is counted. One that runs out of steps may have up to 50 meV left. The size correction (after Kumagai and Oba) uses a static permittivity of 7 to 21 by axis. Of two sites it is on the one that is lowest at a charge of −2, by 0.34 eV in PBEsol. Its other charges were started only there, and on another site its levels may differ.", "Aligned by the mean electrostatic potential, HSE06's valence-band top lies 0.53 eV below r²SCAN's, and its conduction-band bottom 0.33 eV above r²SCAN's, whose gap is 1.05 eV with the supercell's settings. Unless it is said below, a deep level stays put while those edges move, so its depth changes by that edge's shift.", "The level (0/−1) isn't given: a further hole may well be held like the one before it, but this method can't show how deeply. At the level (−1/−2) the hole is localised on and around one Mo (one with 6 O neighbours). Its energy is taken from the orbital that it empties, in the distorted cell with that orbital filled, since r²SCAN would spread it out, and moves with the valence-band top from r²SCAN to HSE06. In our tests holes that spread this far over their neighbours came out 0.2 to 0.3 eV too deep in a cell of the usual size.", "At a charge of −2, its 4 nearest O (at first 1.89 Å away) move by under 0.05 Å on average. At a charge of +1, with one unpaired electron and 76% of the atoms' spin on two Mo, its 4 nearest O (at first 1.89 Å away) move by under 0.05 Å on average. At a charge of +2, its 4 nearest O (at first 1.89 Å away) move by under 0.05 Å on average. At a charge of +4, with two unpaired electrons and 62% of the atoms' spin on three Mo, its 4 nearest O (at first 1.89 Å away) move by up to 0.2 Å outwards and 0.1 Å inwards. At a charge of −1 the defect has the localised hole. 35% of its orbital is on one Mo, with 36% in all on two more Mo nearby. The first Mo's 6 bonds to O, of 1.98 to 2.09 Å, change by between −0.05 and +0.01 Å.", "These energies put the crystal 2 meV per atom above its competing phases of other formulas, which is within the functional's error, so it is taken as level with them, which narrows the chemical potentials' range or fixes them.", "The following capture's numbers are only for information, and aren't settled, since the carrier is loosely trapped, and in GaN such a one's emission came out 0.8 eV too low. At a charge of −1 the defect can capture an electron from the conduction-band bottom, which frees 1.00 eV. The atoms then move, by 1.2 amu^½ Å in mass-weighted distance, and give 0.48 eV to phonons, so the emission peaks at 0.51 eV. Of that relaxation, 0.18 eV is the correction for the cell's size, mostly for the ions' polarisation beyond it. The motion and its forces are only those within the cell. By the forces that set off that motion, the phonons' mean energy is 65 meV, and so the Huang–Rhys factor is 7.4. That makes the band 0.42 eV wide at half its height in the cold, and 0.45 eV at 300 K. The two states' parabolas cross 0.14 eV up, which is the classical barrier to capture without light. Any error in HSE06's gap passes into these energies.", "These further numbers aren't settled. A state at a charge of 0 isn't counted, since this method can't put a further, loosely held hole on the same footing as the trapped first one. If it is counted, then by r²SCAN's own states, at +4, +3, +2, +1, 0, −1 and −2, without the trapped one, (+1/−2) lies 0.86 eV above the valence-band top, and the metastable (0/−1) lies 0.72 eV below the conduction-band bottom. A carrier in a wide orbital is counted from its band edge there, and moves with it from r²SCAN to HSE06. The energy of so spread a hole depends on the cell. At its one k-point, the perfect crystal's highest filled level lies 0.04 eV below the valence-band top.", "At a charge of +4, but for the move of the valence-band top to HSE06's, holes are bound hardly more deeply than in the perfect crystal, if at all, and may lie on the host. So that charge isn't counted. At a charge of +1, but for the move of the valence-band top to HSE06's, holes are bound hardly more deeply than in the perfect crystal, if at all, and may lie on the host. So that charge isn't counted. By this method a hole also traps itself in the perfect crystal, by 0.42 eV, so no more than the rest of its depth binds it to the defect. Whether a charge more positive than 0 is stable isn't known, since that turns on an energy that this method can't give.", "These numbers aren't settled, and are only for information. The charges that came out stable are +4, +2, +1, −1 and −2. With the Fermi level at the valence-band top, the formation energy came out at −0.20 eV at a charge of +4, 0.51 eV at +3, 1.11 eV at +2, 1.93 eV at +1 and 3.44 eV or less at 0. A bound isn't a run's energy, but that of the next charge with a weakly bound carrier added. Counted from the valence-band top, the runs put the level (+4/+2) at 0.65 eV, the level (+2/+1) at 0.82 eV and the level (+1/−1) at 0.83 eV.", "The remaining notes are on the crystal's structure and ground state.", "The crystal lies 59 meV per atom above another structure of this formula, one from our own calculations in space group P6_3mc too but with its atoms arranged differently.", "At its size, the gap in r²SCAN is typically 20 to 40% too narrow, by our tests, and can be under half the real one."]}, "run_times": {"this_property": ["Our DFT code, r²SCAN single point (26 atoms, 48 k-points): 7 s on 4 vCPUs (AMD EPYC).", "Our DFT code, HSE06 single point with band energies (26 atoms, 75 k-points, bands at 2 k-points): 2.0 min on 16 vCPUs (AMD EPYC).", "Our DFT code, r²SCAN single point with band energies (26 atoms, 75 k-points, bands at 4 k-points): 11 s on 4 vCPUs (AMD EPYC).", "Our DFT code, r²SCAN DFPT Γ-point phonons, permittivity and Born charges with their ground state (26 atoms, 108 k-points, further k-points of its own for the field's response): 1.9 min on 16 vCPUs (AMD EPYC).", "pydefect, finite-size charge corrections, 53 runs: 2 to 7 s each on 4 vCPUs (AMD EPYC), summing to 2.2 min.", "Its runs, timed or not, include those on the perfect crystal, and any on an element, but not those behind its hull of competing phases."]}}